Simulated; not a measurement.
{"formula": "CeIBr3", "space_group": "C2/m", "property": "band gap", "method": {"name": "HSE06, without phonons or spin–orbit coupling, but for the values that name the coupling", "program": "dft", "known_error": "In our three tests on gaps that end in an empty f level, HSE06 without spin–orbit coupling lay 0 to 1.1 eV above the measured optical gap."}, "notes": ["HSE06's band edges were sought on its k-mesh, at points where the ground state's bands lie at or near their edges, and where its own levels pointed to a narrower gap. So a place that symmetry doesn't fix is usually taken from those bands, and is only rough.", "The change that spin–orbit coupling makes to the gap is from HSE06 made self-consistent with it.", "Coordinates of k are in the reciprocal axes of the conventional cell.", "The remaining notes are on the crystal's structure and ground state.", "r²SCAN leaves the 4f electron of trivalent Ce at the Fermi level, which can make an insulator a metal. A partly filled 4f shell has several states in r²SCAN, and a calculation can end in one that is up to 0.1 eV per atom above the lowest."], "caution": "The crystal's structure or ground state is in some doubt; see the notes after the results.", "structure": {"cell": {"a": 11.149, "b": 8.845, "c": 7.371, "beta": 94.44}, "sites": [["Ce", "4i", 0.1952, 0, 0.4444], ["I", "4i", 0.3355, 0, 0.1285], ["Br", "4i", 0.0534, 0, 0.7475], ["Br", "8j", 0.1344, 0.3091, 0.3473]], "relaxed_in": "r²SCAN+rVV10", "starting_structure": "a calculated one, made by putting other elements into a structure from the Materials Project or the Crystallography Open Database and relaxing it with the learned potential PET-OMat"}, "values": {"band_gap_eV": 1.64, "gap_type": "indirect, but nearly direct", "valence_top_at": "near k = (0.2, 0, 0.25)", "conduction_bottom_at": "Γ", "least_direct_gap_eV": 1.65, "least_direct_gap_at": "near k = (0.2, 0, 0.25)", "band_gap_with_spin_orbit_eV": 1.37, "gap_type_with_spin_orbit": "direct, or nearly so", "least_direct_gap_with_spin_orbit_eV": 1.37}, "ground_state": {"method": "r²SCAN+rVV10", "program": "dft", "energy_above_hull_meV_per_atom": 123, "band_gap_eV": 0.86, "band_gap_with_spin_orbit_eV": 0.63, "magnetic_order": "none"}, "notes_on_the_results": {"notes": ["At their nearest, the two edges' k-points lie 0.25 Å⁻¹ apart.", "The remaining notes are on the crystal's structure and ground state.", "Its Ce comes out tetravalent, with no moment, which is doubtful in a compound without N, O, F or Cl: in our tests Ce was trivalent in all 30 such compounds that had a gap and a measured structure, though most of their formulas ask for that. So the real crystal, if it exists, may have moments on Ce, and then a narrower gap or none, whatever the method's usual error."]}, "run_times": {"this_property": ["HSE06 single point with band energies, 2 runs (10 atoms): 65 s (12 k-points, bands at 3 k-points) and 5.3 min (45 k-points, bands at 7 k-points) on 16 vCPUs (Intel Xeon).", "HSE06+SOC single point with band energies (10 atoms, 12 k-points, bands at 3 k-points): 10 min on 16 vCPUs (Intel Xeon).", "Together these used 4.4 vCPU-hours."]}}